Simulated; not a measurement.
{"formula": "C10H18AgN3O6", "space_group": "P-1", "property": "spin–orbit splittings at the band edges", "method": {"name": "r²SCAN with spin–orbit coupling", "program": "dft", "known_error": "In our tests on 11 semiconductors with no atom heavier than tellurium, r²SCAN's split-off energies were typically 5% under the measured ones (in Carrier and Wei, arXiv:cond-mat/0403409), while its gaps are usually too narrow, and its spin splittings have had only one test against measurement (Sakano et al., arXiv:1205.3005)."}, "notes": ["The bands, and so the gap, were made self-consistent with spin–orbit coupling, with no atom moved.", "The crystal has an inversion, which with time reversal keeps every level twofold, so no band's spins are split.", "Coordinates of k are in the reciprocal axes of the conventional cell.", "The remaining notes are on the crystal's structure and ground state.", "r²SCAN+rVV10 puts Cu's and Ag's filled d levels too high, so such a compound's gap is typically 0.6 to 1.1 eV too narrow, and can close."], "caution": "The crystal's structure or ground state is in some doubt; see the notes after the results.", "values": {"r²SCAN_gap_without_the_coupling_eV": 1.03, "r²SCAN_gap_with_the_coupling_eV": 1.03, "valence_top_at": "zone-boundary point k = (0, 0.5, 0)", "conduction_bottom_at": "zone-boundary point k = (0, 0.5, 0)", "valence_spin_splitting_meV": 0, "valence_spin_splitting_coefficient_α_eV_Å": 0, "conduction_spin_splitting_meV": 0, "conduction_spin_splitting_coefficient_α_eV_Å": 0}, "structure": {"cell": {"a": 7.418, "b": 8.347, "c": 11.6, "alpha": 69.39, "beta": 79.29, "gamma": 86.1}, "sites": [["Ag", "2i", 0.1775, 0.413, 0.2999], ["C", "2i", 0.0986, 0.2447, 0.9563], ["C", "2i", 0.0628, 0.1143, 0.8065], ["C", "2i", 0.119, 0.8301, 0.1869], ["C", "2i", 0.086, 0.7062, 0.0354], ["C", "2i", 0.2207, 0.294, 0.0295], ["C", "2i", 0.171, 0.1528, 0.878], ["C", "2i", 0.1971, 0.7418, 0.1068], ["C", "2i", 0.2079, 0.671, 0.7211], ["C", "2i", 0.4121, 0.7137, 0.6837], ["C", "2i", 0.5396, 0.185, 0.2405], ["O", "2i", 0.1558, 0.2668, 0.1427], ["O", "2i", 0.1517, 0.9017, 0.3572], ["O", "2i", 0.2144, 0.0769, 0.5196], ["O", "2i", 0.3718, 0.3595, 0.9691], ["O", "2i", 0.3927, 0.8246, 0.252], ["O", "2i", 0.3644, 0.3295, 0.577], ["N", "2i", 0.1254, 0.6064, 0.6394], ["N", "2i", 0.2272, 0.8555, 0.2684], ["N", "2i", 0.4718, 0.4426, 0.2967], ["H", "2i", 0.086, 0.077, 0.5563], ["H", "2i", 0.1159, 0.0415, 0.7469], ["H", "2i", 0.1306, 0.7839, 0.7275], ["H", "2i", 0.2219, 0.0339, 0.4514], ["H", "2i", 0.1432, 0.6378, -0.0268], ["H", "2i", 0.1518, 0.6905, 0.55], ["H", "2i", 0.1837, 0.5746, 0.8146], ["H", "2i", 0.187, 0.4944, 0.6357], ["H", "2i", 0.3133, 0.1129, 0.8736], ["H", "2i", 0.3946, 0.1515, 0.2657], ["H", "2i", 0.3414, 0.7079, 0.0972], ["H", "2i", 0.3132, 0.2528, 0.5446], ["H", "2i", 0.5237, 0.5296, 0.2108], ["H", "2i", 0.4832, 0.4925, 0.3634], ["H", "2i", 0.3796, 0.9323, 0.7433], ["H", "2i", 0.4437, 0.2566, 0.6317], ["H", "2i", 0.5622, 0.2606, 0.1408], ["H", "2i", 0.4418, 0.7903, 0.5841]], "relaxed_in": "r²SCAN+rVV10", "starting_structure": "a measured one from the Crystallography Open Database"}, "ground_state": {"method": "r²SCAN+rVV10", "program": "dft", "energy_above_hull_meV_per_atom": 253, "magnetic_order": "none"}, "notes_on_the_results": {"notes": ["Without the coupling, neither edge is a threefold level that lies clear of the other bands, so no split-off energy is given.", "The remaining notes are on the crystal's structure and ground state.", "The crystal's relaxation moved far from the starting structure.", "Its volume ends 8% smaller and its cell's c ends 17% shorter than in the measured structure from which it began. The calculation leaves out thermal and zero-point expansion."]}, "run_times": {"this_property": ["r²SCAN single point, 2 runs (76 atoms): 11 s (18 k-points) and 36 s (72 k-points) on 16 vCPUs (AMD EPYC).", "r²SCAN single point with band energies, 2 runs (76 atoms, 18 k-points): 20 s (bands at 24 k-points) and 32 s (bands at 93 k-points) on 16 vCPUs (AMD EPYC).", "r²SCAN+SOC single point with band energies (76 atoms, 18 k-points, with a search for the band edges over many further k-points): 36 s on 16 vCPUs (AMD EPYC).", "Together these used 36 vCPU-minutes."]}}